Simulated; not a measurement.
{"formula": "ScO", "space_group": "R-3m", "property": "orbital make-up of the electronic states", "method": {"name": "r²SCAN, with Löwdin's projections of the states", "program": "our DFT code", "known_error": "In our tests on 61 crystals, our DFT code and VASP agreed within 0.05 eV on a centre and 1 point on a share nine times in ten, but another choice of orbitals often changes a share by 10 to 60% of itself, and typically moves a centre by 0.1 eV, or by 0.3 for an early metal's d and 0.7 for a metal's p."}, "notes": ["Our DFT code projects the states on free atoms' orbitals, made orthogonal by Löwdin's method, and our own script averages over energy, so counts and shares are approximate.", "A shell's centre is the mean energy of the middle 80% of its filled states, over all its element's atoms, and its marks are the means around their 10% and 90% points. Its count includes its share of the bonds, so a formally empty shell has one too.", "What a shell has below the lowest energy that is counted, as in the 2s bands of N, O and F, is left out, so its count can be short.", "Energies are from the Fermi level, and states are counted down to −12 eV. A shell may have gaps between its marks, so its centre is a mean and needn't be a level. Weight in a distant band can pull a mark far out, and the centre too.", "Densities of states are of both spins, and are converged to about 5%, except beside narrow peaks and in dips. Those at the Fermi level are averaged over about 0.1 eV, so beside a steep edge they take in its tail.", "The rest of the states lies in shells that aren't named, such as most elements' outer s, or in no orbital, as between the atoms. Most metals' empty p shells aren't projected on, so their neighbours' counts and shares take in part of that weight.", "The d shell of Sc is wide enough to take in part of the neighbours' states, so its weight in the filled states and at the Fermi level can be too high."], "caution": "The crystal's structure or ground state is in some doubt; see the notes after the results.", "structure": {"cell": {"a": 3.291, "c": 18.194}, "sites": [["Sc", "3a", 0, 0, 0], ["Sc", "3b", 0, 0, 0.5], ["O", "6c", 0, 0, 0.1117]], "relaxed_in": "r²SCAN", "starting_structure": "a calculated one from the Alexandria database"}, "values": {"filled_shells": {"Sc 3d": {"electrons_per_atom": 1.4, "centre_eV": -3.94, "lower_mark_eV": -6.9, "upper_mark_eV": -0.6}, "O 2p": {"electrons_per_atom": 5.0, "centre_eV": -5.71, "lower_mark_eV": -7.0, "upper_mark_eV": -4.5}}, "states_at_the_fermi_level_per_eV_per_atom": 0.17, "mean_states_per_eV_per_atom_in_ranges_from_the_fermi_level": {"−1.5 to 0 eV": 0.22, "−0.3 to 0 eV": 0.14, "0 to 0.3 eV": 0.29, "0 to 1.5 eV": 0.52}, "shares_at_the_fermi_level_percent": {"Sc 3d": 86, "O 2p": 3, "the rest": 11}, "states_at_the_fermi_level_per_eV_per_atom_of_its_element": {"Sc 3d": 0.29, "O 2p": 0.012}}, "ground_state": {"method": "r²SCAN", "program": "our DFT code", "energy_above_hull_meV_per_atom": 100, "magnetic_order": "none"}, "notes_on_the_results": {"notes": ["Within 1.5 eV of the Fermi level the density of states, per eV and atom and averaged over about 0.1 eV, is highest (0.96) at the upper end of that range. Within 1.5 eV of the Fermi level it is lowest (0.13) at −0.05 eV.", "The remaining notes are on the crystal's structure and ground state.", "The ground state's bands, in r²SCAN, touch or overlap only slightly, and that functional can close a real gap."]}, "run_times": {"this_property": ["Our DFT code, r²SCAN single point with density of states (4 atoms, 13×13×13 k-mesh, 23×23×23 k-mesh for the density of states): 8 s on 16 vCPUs (AMD EPYC)."]}}